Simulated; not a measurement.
{"formula": "Y2SiP", "space_group": "Cmcm", "property": "plasma frequency and Fermi velocity", "method": {"name": "r²SCAN", "program": "The DFT code and BoltzTraP2 26.3.1", "known_error": "In our tests on 28 metals, its plasma frequencies missed the measured ones by 13% in the median and were mostly too high, most of all in the magnets Fe and FeSn, at 1.7 and 2.6 times the measured."}, "notes": ["BoltzTraP2 interpolated the bands from 1341 irreducible k-points. The sums over the Fermi surface are at 300 K, without spin–orbit coupling. The plasma frequency is Drude's, unscreened. All electrons are taken to have one mean free path λ, which isn't calculated. Correlations that make electrons heavier are left out."], "values": {"plasma_frequency_eV": 2.76, "rms_fermi_velocity_1e5_m_per_s": 4.74, "resistivity_times_mean_free_path_1e-16_ohm_m2": 31.6, "lowest_plasma_frequency_eV": 2.17, "highest_plasma_frequency_eV": 3.5, "resistivity_times_mean_free_path_along_best_axis_1e-16_ohm_m2": 18.9, "resistivity_times_mean_free_path_along_worst_axis_1e-16_ohm_m2": 49.6}, "structure": {"cell": {"a": 4.153, "b": 22.214, "c": 3.907}, "sites": [["Y", "4c", 0, 0.0661, 0.25], ["Y", "4c", 0, 0.3131, 0.25], ["Si", "4c", 0, 0.4637, 0.25], ["P", "4c", 0, 0.1879, 0.25]], "relaxed_in": "r²SCAN", "starting_structure": "a calculated one from the Alexandria database"}, "ground_state": {"method": "r²SCAN", "program": "dft", "energy_above_hull_meV_per_atom": 19, "magnetic_order": "none"}, "notes_on_the_results": {"notes": ["The plasma frequency is 3.50 eV along c, 2.42 along a and 2.17 along b, with a root mean square of 2.76. On their own k-mesh, these sums have 0.29 states per eV and atom at the Fermi level.", "The resistivity times λ is 18.9 × 10⁻¹⁶ Ω m² along c, 45.8 along a and 49.6 along b, with a harmonic mean of 31.6."]}, "run_times": {"this_property": ["r²SCAN single point with band energies (8 atoms, 240 k-points, bands at 96 k-points): 19 s on 4 vCPUs (AMD EPYC).", "r²SCAN single point with band energies, 6 runs (8 atoms, 240 k-points): from 9 s (bands at 212 k-points) to 22 s (bands at 1,341 k-points) on 16 vCPUs (AMD EPYC), summing to 73 s.", "BoltzTraP2, band interpolation and Boltzmann transport, 4 runs (8 atoms): from 3 s (4 bands, 96 irreducible k-points) to 10 s (5 bands, 1,341 irreducible k-points) on 4 vCPUs (AMD EPYC), summing to 21 s.", "Together these used 22 vCPU-minutes."]}}